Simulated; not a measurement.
{"formula": "Sr2CeNpN4", "space_group": "P2/m", "property": "electric field gradients and quadrupole couplings", "method": {"name": "r²SCAN", "program": "dft", "known_error": "In our tests on 74 crystals, none a known magnet or with a U, 83 quadrupole couplings lay typically 10% from the measured ones, but small ones can be far off, and in four salts with nearly degenerate d orbitals Fe's Mössbauer splittings were mostly 1.6 to 3 times too large."}, "notes": ["The gradients are for atoms at rest. Vzz is the tensor's principal value of largest size. A coupling is the size of eQVzz/h, for the isotope's tabulated quadrupole moment Q (Stone, IAEA, INDC(NDS)-0833, 2021). A site's number counts its element's sites in the structure's order.", "Spin–orbit coupling is left out, which can move the gradients at and beside Ce and Np. In our tests it moved some heavy elements' by next to nothing, and Bi's in Bi₂Se₃ by over half.", "The gradients are those of the magnetic state, whose order, uneven filling of the orbitals or slight distortion can give a site a gradient or an asymmetry that the structure's symmetry forbids. Where it makes a site's atoms differ, the largest is given. An NQR line leaves out the hyperfine field of that order, which would split it.", "The remaining notes are on the crystal's structure and ground state.", "A partly filled 5f shell has several states in r²SCAN, and a calculation can end in one that is up to 0.1 eV per atom above the lowest, with another gap and another ranking of the magnetic orders.", "The ground state's moments on neptunium are the spins alone, without the orbital moments that spin–orbit coupling brings. The real moments on neptunium, and their order, may be quite different, or they may vanish.", "r²SCAN puts the filled 5f levels of neptunium too high and the empty ones too low, so the real gap may be much wider than r²SCAN's.", "The ground state's two gaps alone don't show whether spin–orbit coupling has inverted the bands.", "r²SCAN can choose the wrong magnetic order, or give one to a crystal that really has none."], "structure": {"cell": {"a": 6.266, "b": 3.621, "c": 6.325, "beta": 109.19}, "sites": [["Sr", "1a", 0, 0, 0], ["Sr", "1e", 0.5, 0.5, 0], ["Ce", "1f", 0, 0.5, 0.5], ["Np", "1g", 0.5, 0, 0.5], ["N", "2m", 0.2396, 0, 0.705], ["N", "2n", 0.2692, 0.5, 0.2952]], "relaxed_in": "r²SCAN", "starting_structure": "a calculated one from the Alexandria database"}, "values": {"sites": {"Sr1": {"Vzz_1e21_V_per_m2": -5.99, "asymmetry": 0.0, "isotope": "87Sr", "quadrupole_coupling_size_MHz": 44.2, "highest_NQR_line_MHz": 7.36}, "Sr2": {"Vzz_1e21_V_per_m2": -6.93, "asymmetry": 0.07, "isotope": "87Sr", "quadrupole_coupling_size_MHz": 51.1, "highest_NQR_line_MHz": 8.52}, "Ce": {"Vzz_1e21_V_per_m2": null}, "Np": {"Vzz_1e21_V_per_m2": null}, "N1": {"Vzz_1e21_V_per_m2": 0.89, "asymmetry": 0.02, "Vzz_axis": "at 59° to its shortest bond (to Np)", "isotope": "14N", "quadrupole_coupling_size_MHz": 0.438, "highest_NQR_line_MHz": 0.331}, "N2": {"Vzz_1e21_V_per_m2": 0.74, "asymmetry": 0.18, "Vzz_axis": "at 59° to its shortest bond (to Np)", "isotope": "14N", "quadrupole_coupling_size_MHz": 0.367, "highest_NQR_line_MHz": 0.291}}}, "ground_state": {"method": "r²SCAN", "program": "dft", "energy_above_hull_meV_per_atom": 0, "magnetic_order": "ferromagnetic"}, "notes_on_the_results": {"notes": ["In 10²¹ V/m², Vzz comes out as +18.7 (asymmetry 0.12) at Ce and +42.2 (asymmetry 0.08) at Np. That isn't given as a value, since the f shell may be partly filled, and this calculation can't be relied on for which of its orbitals are filled.", "By Löwdin's projections, N1's p orbital along the axis of Vzz holds 1.35 electrons, and the two across it 1.37 each on average; N2's p orbital along the axis of Vzz holds 1.35 electrons, and the two across it 1.37 each on average. These counts move charge from anions to cations, so they compare only between sites with like neighbours, and to about 0.03 electron. In our tests an imbalance of under 0.2 electron followed the gradient poorly."]}, "run_times": {"this_property": ["r²SCAN single point with electric field gradients (8 atoms, 288 k-points, spin-polarised): 4.2 min on 16 vCPUs (Intel Xeon).", "r²SCAN single point (8 atoms, 288 k-points, spin-polarised): 4.9 min on 16 vCPUs (Intel Xeon).", "Together these used 2.4 vCPU-hours."]}}